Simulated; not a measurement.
{"material": "amorphous Si₇₅P₁₇Mg₈ oxide", "family": "silicate glasses and oxynitrides", "design": {"base": "Si", "second": "P", "second_percent": 17, "third": "Mg", "third_percent": 8, "fourth": null, "fourth_percent": 0, "nitrogen": 0}, "nominal_atomic_percent": {"Mg": 2.66, "O": 66.72, "P": 5.66, "Si": 24.96}, "method": "One cell of this glass, which learned potentials quenched from the melt and DFT then relaxed. One cell's values scatter about the glass's. Springs kept the hot anions from pairing. So fast a quench leaves more disorder than a real glass has, and the composition may really crystallise or unmix. VASP then calculated the cells in r²SCAN+rVV10 at one k-point, without spin. A cell counts as relaxed if no force is over 0.15 eV/Å. A learned potential proposes how the ions follow a strain or a field, and directions in which it slides are pinned. That can leave one cell's modulus a fifth too high. The moduli are Voigt's averages, an upper bound. Neighbours are counted within 1.32 times the cation's usual distance to its three nearest anions, and their means are over the cations. The mean bond length averages each kind of bond's median. The formation energy is from the elements' crystals and molecules, whose runs had their own cutoff and k-meshes, with no correction. The electrons' responses are plain r²SCAN's. The spectrum is of independent electrons on a finer mesh, with the empty bands raised by HSE06's shift. Tauc's line is fitted where α is 30,000 to 200,000 per cm, and no gap is given where it ends well below the cells' lowest transitions. The index is at 633 nm, from ε∞ in a finite field, with that spectrum's dispersion.", "check_against_measurements": {"summary": "Against measurements on dense films and bulk glasses of oxides and oxynitrides, this method's mean error, and its root-mean-square error in a change, were: density 1% low and 5% (45 cases); Young's modulus 18% low and 21% (29 cases); index 1% high and 3% (34 cases); dielectric constant κ 3% low and 37% (76 cases); Tauc gap 13% low and 23% (31 cases, and 1 with no value). Over amorphous materials of all sorts, they were 1% high and 2% for 50 bond lengths, and 1% high and 13% for 53 coordination numbers. No formation energy or thermal conductivity was compared.", "properties": {"density": {"bar": "met", "least_change_taken_as_resolved": "12%"}, "Young's modulus": {"bar": "missed, with an error in a change of 21% (23% among films), against a bar of 11% and 64% for predicting no change", "least_change_taken_as_resolved": "26%"}, "refractive index": {"bar": "missed, with an error in a change of 4.1% among films, against a bar of 3.5% and 19% for predicting no change", "least_change_taken_as_resolved": "7%"}, "dielectric constant κ": {"bar": "missed, with an error in a change of 37% (45% among films), against a bar of 15% and 90% for predicting no change", "least_change_taken_as_resolved": "57%"}, "Tauc gap": {"bar": "missed, with an error in a change of 23%, against a bar of 9% and 39% for predicting no change", "least_change_taken_as_resolved": "26%"}, "mean bond length": {"bar": "missed, with an error in a change of 2.7% among films, against a bar of 2% and 22% for predicting no change", "least_change_taken_as_resolved": "4%"}, "mean coordination number": {"bar": "missed, with an error in a change of 13% (15% among films), against a bar of 10% and 69% for predicting no change", "least_change_taken_as_resolved": "17%"}}}, "atoms_in_the_cell": {"Mg": 2, "O": 69, "P": 6, "Si": 26}, "density_g_per_cm3": 2.385, "youngs_modulus_gpa": 68.158, "mean_coordination": 4.118, "mean_bond_length_angstrom": 1.635, "formation_energy_ev_per_atom": -2.853, "static_dielectric_constant": 4.53, "refractive_index": 1.492, "tauc_gap_ev": 7.7, "bulk_modulus_gpa": 50.962, "shear_modulus_gpa": 26.685, "electronic_dielectric_constant": 2.203, "hse06_gap_between_levels_at_gamma_ev": 6.556, "failures": [], "structure_from_the_learned_potential": {"cubic_cell_side_angstrom": 11.283, "positions_angstrom": {"Mg": [[11.119, 5.88, 8.344], [7.67, 10.268, 8.425]], "O": [[9.537, 2.434, 6.452], [4.029, 2.293, 0.002], [10.411, 7.393, 7.266], [10.706, 1.779, 2.258], [7.538, 11.212, 10.156], [3.642, 6.496, 2.188], [5.747, 10.287, 7.676], [5.349, 8.79, 4.718], [9.518, 8.458, 5.117], [9.379, 4.272, 4.823], [2.712, 7.404, 11.056], [11.199, 8.35, 0.129], [4.438, 4.736, 4.082], [7.931, 8.843, 2.966], [5.399, 10.945, 0.093], [10.821, 4.552, 6.918], [5.129, 2.084, 2.254], [4.327, 6.481, 9.349], [3.411, 7.027, 4.804], [3.617, 9.473, 9.033], [2.755, 5.018, 10.463], [3.084, 0.642, 9.615], [0.902, 10.978, 2.922], [4.453, 8.045, 7.045], [8.275, 4.544, 7.038], [9.614, 10.76, 2.742], [6.517, 1.868, 0.112], [0.133, 4.969, 10.296], [3.417, 11.262, 7.118], [4.467, 8.714, 1.045], [10.169, 9.984, 9.51], [0.861, 6.365, 1.554], [6.568, 3.508, 8.769], [7.949, 4.542, 11.082], [5.236, 0.052, 5.225], [5.594, 1.573, 7.317], [8.917, 9.384, 0.525], [5.108, 4.013, 6.553], [2.084, 8.669, 2.112], [3.966, 3.013, 8.716], [9.312, 5.192, 9.276], [3.159, 10.163, 4.026], [6.932, 5.921, 8.774], [5.533, 4.08, 0.627], [8.306, 0.578, 7.556], [10.654, 0.97, 8.172], [11.014, 10.999, 0.538], [10.507, 9.876, 6.881], [3.132, 10.943, 1.505], [1.244, 10.449, 8.443], [7.474, 11.24, 1.426], [10.921, 4.346, 2.769], [8.517, 6.333, 3.955], [1.827, 6.665, 8.794], [8.297, 8.81, 7.31], [1.703, 2.753, 10.103], [1.61, 3.931, 1.164], [10.258, 7.816, 2.617], [6.033, 8.331, 9.275], [5.409, 10.461, 2.724], [8.575, 3.47, 2.635], [8.949, 2.735, 8.862], [9.712, 6.197, 0.554], [6.184, 6.481, 11.274], [1.941, 5.134, 3.607], [7.108, 5.399, 2.278], [5.829, 6.343, 5.603], [10.095, 3.472, 0.417], [6.909, 4.167, 4.569]], "P": [[2.85, 6.428, 9.844], [6.803, 0.338, 0.081], [9.561, 4.052, 6.288], [9.641, 8.535, 6.687], [5.255, 2.598, 0.901], [9.267, 1.692, 7.829]], "Si": [[3.207, 2.212, 9.884], [5.601, 4.773, 5.214], [10.899, 0.214, 2.098], [10.025, 3.223, 2.015], [3.372, 5.855, 3.673], [9.652, 4.846, 10.877], [3.178, 7.759, 1.306], [10.354, 9.694, 11.102], [4.936, 8.961, 8.259], [4.998, 0.211, 6.796], [7.886, 4.523, 8.666], [10.958, 10.648, 8.235], [6.801, 5.153, 0.751], [4.599, 10.289, 1.342], [8.443, 9.994, 1.958], [5.341, 3.083, 7.841], [10.793, 7.191, 1.216], [2.261, 10.193, 2.673], [1.399, 4.148, 10.857], [4.784, 10.197, 4.183], [2.793, 10.783, 8.544], [1.036, 4.931, 2.307], [4.766, 7.538, 5.547], [5.949, 6.737, 9.701], [8.067, 4.757, 3.584], [9.019, 7.802, 3.687]]}}, "structure_relaxed_by_dft": {"cubic_cell_side_angstrom": 11.294, "positions_angstrom": {"Mg": [[11.139, 5.905, 8.341], [7.657, 10.293, 8.409]], "O": [[9.552, 2.453, 6.475], [4.04, 2.294, 0.009], [10.396, 7.417, 7.293], [10.717, 1.781, 2.256], [7.542, 11.213, 10.148], [3.645, 6.487, 2.182], [5.744, 10.299, 7.681], [5.363, 8.803, 4.721], [9.53, 8.457, 5.129], [9.38, 4.276, 4.838], [2.724, 7.404, 11.063], [11.212, 8.356, 0.134], [4.44, 4.74, 4.091], [7.937, 8.854, 2.98], [5.414, 10.941, 0.086], [10.824, 4.577, 6.919], [5.161, 2.085, 2.248], [4.322, 6.475, 9.358], [3.423, 7.039, 4.798], [3.608, 9.477, 9.034], [2.756, 5.021, 10.488], [3.1, 0.641, 9.618], [0.906, 10.982, 2.919], [4.457, 8.055, 7.046], [8.284, 4.555, 7.047], [9.621, 10.77, 2.742], [6.517, 1.856, 0.092], [0.132, 4.967, 10.319], [3.419, 11.268, 7.115], [4.482, 8.712, 1.043], [10.181, 9.99, 9.524], [0.862, 6.368, 1.557], [6.573, 3.523, 8.779], [7.957, 4.557, 11.077], [5.253, 0.057, 5.228], [5.59, 1.576, 7.339], [8.926, 9.387, 0.533], [5.111, 4.018, 6.563], [2.096, 8.672, 2.11], [3.976, 3.022, 8.741], [9.33, 5.198, 9.283], [3.179, 10.178, 4.018], [6.941, 5.936, 8.785], [5.553, 4.068, 0.619], [8.308, 0.595, 7.561], [10.65, 0.977, 8.187], [11.02, 11.007, 0.541], [10.499, 9.89, 6.894], [3.143, 10.944, 1.495], [1.239, 10.474, 8.443], [7.488, 11.254, 1.404], [10.924, 4.353, 2.769], [8.53, 6.336, 3.956], [1.824, 6.657, 8.816], [8.286, 8.836, 7.298], [1.709, 2.748, 10.128], [1.607, 3.93, 1.176], [10.268, 7.826, 2.621], [6.022, 8.338, 9.287], [5.431, 10.474, 2.718], [8.583, 3.465, 2.649], [8.95, 2.742, 8.874], [9.722, 6.203, 0.557], [6.178, 6.481, 11.286], [1.94, 5.141, 3.615], [7.123, 5.398, 2.278], [5.835, 6.349, 5.607], [10.091, 3.474, 0.42], [6.913, 4.167, 4.576]], "P": [[2.851, 6.425, 9.86], [6.811, 0.327, 0.062], [9.566, 4.065, 6.3], [9.634, 8.552, 6.696], [5.273, 2.59, 0.894], [9.271, 1.701, 7.842]], "Si": [[3.215, 2.209, 9.903], [5.606, 4.777, 5.223], [10.91, 0.213, 2.104], [10.03, 3.223, 2.019], [3.376, 5.859, 3.674], [9.666, 4.852, 10.884], [3.189, 7.76, 1.303], [10.362, 9.7, 11.117], [4.932, 8.97, 8.264], [5.0, 0.217, 6.798], [7.894, 4.535, 8.68], [10.961, 10.662, 8.248], [6.807, 5.156, 0.749], [4.613, 10.29, 1.339], [8.443, 10.005, 1.963], [5.343, 3.09, 7.856], [10.803, 7.197, 1.22], [2.27, 10.2, 2.67], [1.401, 4.145, 10.877], [4.805, 10.212, 4.179], [2.792, 10.794, 8.545], [1.033, 4.936, 2.315], [4.776, 7.551, 5.547], [5.945, 6.743, 9.712], [8.077, 4.757, 3.596], [9.029, 7.811, 3.694]]}}, "run_times": ["melt and quench on the learned potential PET-MAD-S 1.6 (with VASP's single points, to correct its pressure), 6 runs (98 to 103 atoms): 6,789 to 12,955 s each on 4 vCPUs (AMD EPYC, Intel Xeon).", "r²SCAN+rVV10 relaxation in VASP, 6 runs (98 to 103 atoms): 266 to 1,296 s each on 16 vCPUs (AMD EPYC, Intel Xeon).", "r²SCAN response to a field in VASP, 4 runs (100 to 103 atoms): 1,194 to 1,689 s each on 16 vCPUs (AMD EPYC).", "r²SCAN response to a field in VASP (again, by damped steps, as the Born charges had missed their sum rule), with no result: 1,360 s on 16 vCPUs (Intel Xeon).", "r²SCAN+rVV10 force constants in VASP, 4 runs (100 to 103 atoms): 458 to 960 s each on 16 vCPUs (AMD EPYC, Intel Xeon).", "r²SCAN+rVV10 elastic constants in VASP, 6 runs (98 to 103 atoms): 884 to 1,568 s each on 16 vCPUs (AMD EPYC, Intel Xeon).", "HSE06 levels in VASP, 4 runs (100 to 103 atoms): 118 to 219 s each on 16 vCPUs (AMD EPYC, Intel Xeon).", "r²SCAN optical spectrum in VASP, 4 runs (100 to 103 atoms): 468 to 680 s each on 16 vCPUs (AMD EPYC, Intel Xeon).", "r²SCAN response to a field in VASP (again, by damped steps, as the Born charges had missed their sum rule), 3 runs (100 to 103 atoms): 1,086 to 2,428 s each on 16 vCPUs (AMD EPYC, Intel Xeon)."]}